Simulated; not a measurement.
{"formula": "TiMnIrSi", "space_group": "F-43m", "property": "piezoelectric response", "method": {"name": "r²SCAN, from the Berry phases and stresses of strained cells, the Born charges and the vibrations at Γ, at 0 K", "program": "dft", "known_error": "In our tests of r²SCAN on three crystals like wurtzite, d₃₃ was 2 to 20% from the measured one, and a soft crystal's coefficients, or those whose electrons' and atoms' parts largely cancel, can be much further off."}, "notes": ["The coefficients are the independent ones of one domain, in Voigt's notation, with x along a and y in the plane of a and b. e is for a held strain, and d for a free crystal. Both change sign in the inverted crystal.", "The values leave out spin–orbit coupling.", "The remaining notes are on the crystal's structure and ground state.", "In an intermetallic compound, boride, carbide or silicide of a transition metal, the gap in r²SCAN can be too wide as well as too narrow."], "values": {"largest_longitudinal_e_C_per_m2": 0.78, "largest_longitudinal_d_pC_per_N": 3.0, "largest_shear_d_pC_per_N": 5.2, "size_of_hydrostatic_d_pC_per_N": 0.0, "largest_longitudinal_g_mV_m_per_N": 6.8, "largest_thickness_coupling_k2_percent": 0.3, "largest_shear_thickness_coupling_k2_percent": 0.8, "largest_clamped_film_e31f_C_per_m2": 0.79, "largest_harvesting_figure_GPa": 1.4, "e_C_per_m2": {"e14": -0.68}, "d_pC_per_N": {"d14": -5.2}, "elastic_constants_GPa": {"C11": 457, "C12": 160, "C44": 131}}, "structure": {"cell": {"a": 5.88}, "sites": [["Ti", "4a", 0, 0, 0], ["Mn", "4c", 0.25, 0.25, 0.25], ["Ir", "4d", 0.75, 0.75, 0.75], ["Si", "4b", 0.5, 0.5, 0.5]], "relaxed_in": "r²SCAN", "starting_structure": "a calculated one from the Open Quantum Materials Database"}, "ground_state": {"method": "r²SCAN", "program": "dft", "energy_above_hull_meV_per_atom": 80, "magnetic_order": "none"}, "notes_on_the_results": {"notes": ["The longitudinal e is largest in size along [111], at −0.78 C/m². Of that, −0.40 comes from the electrons with the atoms held, and −0.38 from the atoms' shifts, to which the vibration at 249 cm⁻¹ (40% Ir, 22% Ti, 20% Mn and 18% Si, by kinetic energy) gives −0.74.", "A plate's most nearly longitudinal thickness vibration has a coupling k² of up to 0.3%, with the plate's normal along [111]. Along it, the static permittivity with the cell held is 49.4, and the stiffness against stretching is 434 GPa. A shear thickness vibration's k² is up to 0.8%, with the normal along [110]. Its motion is along (x, y, z) = (0.00, 0.00, 1.00), with an e of 0.68 C/m² in size and a stiffness at zero field of 131 GPa. The static permittivity along that normal is 49.4.", "In a film that its substrate holds in the plane, the transverse coefficient e₃₁,f, which is the charge on its faces for a stretch in the plane, is up to 0.79 C/m² in size, with the film's normal along (x, y, z) = (0.42, 0.42, 0.80). With that normal, e₃₁,f is +0.79 C/m² for a stretch along (x, y, z) = (0.71, −0.71, 0.00), against +0.28 for one across that. Of the +0.79, +0.41 comes from the electrons with the atoms held, and +0.38 from the atoms' shifts, to which the vibration at 249 cm⁻¹ (40% Ir, 22% Ti, 20% Mn and 18% Si, by kinetic energy) gives +0.75. The harvesting figure e₃₁,f²/ε is up to 1.4 GPa, with the normal along (x, y, z) = (0.42, 0.42, 0.80), where the film's relative permittivity is 49.6.", "In size, the largest longitudinal d is 3.0 pC/N, along [111]. The largest voltage coefficient g of a plate with electrodes on its faces, which is d over the free crystal's permittivity, both along its normal, is 6.8 mV m/N, along [111]. The largest shear coefficient of any cut is 5.2 pC/N in size, with the field along [001], and the shear in the plane normal to the field. The crystal isn't polar, so an equal pressure on all sides gives no polarisation."]}, "run_times": {"this_property": ["r²SCAN DFPT Γ-point phonons, permittivity and Born charges with their ground state (4 atoms, 9×9×9 k-mesh, further k-points of its own for the field's response): 34 s on 4 vCPUs (AMD EPYC).", "r²SCAN single point with Berry-phase polarisation, 3 runs (4 atoms, 11×11×11 k-mesh): 7 to 16 s each on 4 vCPUs (AMD EPYC), summing to 39 s.", "Together these used 4.9 vCPU-minutes."]}}